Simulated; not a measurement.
{"formula": "Ir2ZnGe", "space_group": "P4/mmm", "property": "electric field gradients and quadrupole couplings", "method": {"name": "r²SCAN", "program": "dft", "known_error": "These runs use's own PAW data, which differ from the ground state's."}, "notes": ["The gradients are for atoms at rest. Vzz is the tensor's principal value of largest size. A coupling is the size of eQVzz/h, for the isotope's tabulated quadrupole moment Q (Stone, IAEA, INDC(NDS)-0833, 2021).", "Spin–orbit coupling is left out, which can move the gradients at and beside Ir. In our tests it moved some heavy elements' by next to nothing, and Bi's in Bi₂Se₃ by over half."], "caution": "Some of these results are doubtful; see the notes after them.", "values": {"sites": {"Ir": {"Vzz_1e21_V_per_m2": -11.8, "asymmetry": 0.13, "Vzz_axis": "at right angles to c", "isotope": "191Ir", "quadrupole_coupling_size_MHz": 233, "highest_NQR_line_MHz": 117}, "Zn": {"Vzz_1e21_V_per_m2": -2.5, "asymmetry": 0.0, "isotope": "67Zn", "quadrupole_coupling_size_MHz": 7.39, "highest_NQR_line_MHz": 2.22}, "Ge": {"Vzz_1e21_V_per_m2": 0.71, "asymmetry": 0.0, "isotope": "73Ge", "quadrupole_coupling_size_MHz": 3.37, "highest_NQR_line_MHz": 0.562}}}, "structure": {"cell": {"a": 4.225, "c": 3.094}, "sites": [["Ir", "2e", 0, 0.5, 0.5], ["Zn", "1a", 0, 0, 0], ["Ge", "1c", 0.5, 0.5, 0]], "relaxed_in": "r²SCAN", "starting_structure": "a calculated one from the Alexandria database"}, "ground_state": {"method": "r²SCAN", "program": "dft", "energy_above_hull_meV_per_atom": 112, "magnetic_order": "none"}, "notes_on_the_results": {"notes": ["Among the atoms of Ir, Vzz lies along 2 different directions.", "By Löwdin's projections in the DFT code, Ir's d orbitals hold 8.28 electrons, and dxy + dx²−y² − (dxz + dyz)/2 − dz² is −0.16, with z along the axis of Vzz. These counts move charge from anions to cations, so they compare only between sites with like neighbours, and to about 0.03 electron. A positive imbalance makes Vzz more positive, but uneven p orbitals, which aren't counted, often outweigh it.", "The gradient at Ir is less sure than the known error says.", "At Zn and Ge, a coarser mesh of k-points may change the gradient by up to a quarter, or by 0.04 × 10²¹ V/m² where it is small.", "The remaining notes are on the crystal's structure and ground state.", "Another structure of this formula, one built by analogy with a form of Rh₂ZnGe, in space group Fm-3m, lies 16 meV per atom below the crystal."]}, "run_times": {"this_property": ["r²SCAN single point with electric field gradients (4 atoms, 18,050 k-points): 2.5 min on 4 vCPUs (Intel Xeon).", "r²SCAN single point with electric field gradients on a coarser k-mesh as a check (4 atoms, 7,056 k-points): 65 s on 4 vCPUs (Intel Xeon).", "r²SCAN single point (4 atoms, 3,630 k-points): 20 s on 4 vCPUs (Intel Xeon).", "Together these used 16 vCPU-minutes."]}}